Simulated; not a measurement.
{"formula": "Sn21O6(OH)14Cl16", "space_group": "R32", "property": "orbital make-up of the electronic states", "method": {"name": "r²SCAN, with Löwdin's projections of the states", "program": "our DFT code", "known_error": "In our tests on 61 crystals, our DFT code and VASP agreed within 0.05 eV on a centre and 1 point on a share nine times in ten, but another choice of orbitals often changes a share by 10 to 60% of itself, and typically moves a centre by 0.1 eV, or by 0.3 for an early metal's d and 0.7 for a metal's p."}, "notes": ["Our DFT code projects the states on free atoms' orbitals, made orthogonal by Löwdin's method, and our own script averages over energy, so counts and shares are approximate.", "A shell's centre is the mean energy of the middle 80% of its filled states, over all its element's atoms, and its marks are the means around their 10% and 90% points. Its count includes its share of the bonds, so a formally empty shell has one too.", "What a shell has below the lowest energy that is counted, as in the 2s bands of N, O and F, is left out, so its count can be short.", "Energies are from the valence-band top, and states are counted down to −12 eV, or −17 for Sn 5s. A shell may have gaps between its marks, so its centre is a mean and needn't be a level. Weight in a distant band can pull a mark far out, and the centre too.", "The shares of the highest filled and the lowest empty state are means over any states that are degenerate with them. Those within 0.3 eV can differ, since a flatter band nearby can outweigh that state.", "The rest of the states lies in shells that aren't named, such as most elements' outer s, or in no orbital, as between the atoms.", "These states are calculated without spin–orbit coupling, which would split Sn 5p.", "The remaining notes are on the crystal's structure and ground state.", "The gap in r²SCAN is typically 20 to 30% too narrow, by our tests."], "values": {"filled_shells": {"Sn 5s": {"electrons_per_atom": 1.7, "centre_eV": -3.8, "lower_mark_eV": -7.3, "upper_mark_eV": -0.3}, "Sn 5p": {"electrons_per_atom": 1.2, "centre_eV": -2.58, "lower_mark_eV": -5.5, "upper_mark_eV": -0.3}, "O 2p": {"electrons_per_atom": 5.0, "centre_eV": -4.06, "lower_mark_eV": -7.2, "upper_mark_eV": -1.3}, "H 1s": {"electrons_per_atom": 0.3, "centre_eV": -6.51, "lower_mark_eV": -7.7, "upper_mark_eV": -3.5}, "Cl 3p": {"electrons_per_atom": 5.5, "centre_eV": -1.94, "lower_mark_eV": -3.8, "upper_mark_eV": -0.7}}, "shares_within_0.3_eV_of_the_valence_band_top_percent": {"Sn 5s": 35, "Cl 3p": 29, "Sn 5p": 18, "O 2p": 16, "the rest": 1}, "shares_within_0.3_eV_of_the_conduction_band_bottom_percent": {"Sn 5p": 73, "Cl 3p": 5, "O 2p": 4, "Sn 5s": 3, "H 1s": 1, "the rest": 13}, "shares_of_the_highest_filled_state_percent": {"Sn 5s": 35, "Cl 3p": 35, "Sn 5p": 16, "O 2p": 14, "the rest": 1}, "shares_of_the_lowest_empty_state_percent": {"Sn 5p": 74, "O 2p": 4, "Cl 3p": 4, "Sn 5s": 4, "H 1s": 1, "the rest": 14}}, "structure": {"cell": {"a": 10.11, "c": 43.993}, "sites": [["Sn", "6c", 0, 0, 0.0677], ["Sn", "6c", 0, 0, 0.3031], ["Sn", "6c", 0, 0, 0.4091], ["Sn", "9d", 0.2712, 0, 0], ["Sn", "18f", 0.0012, 0.7396, 0.7617], ["Sn", "18f", 0.0345, 0.2193, 0.1298], ["O", "6c", 0, 0, 0.1531], ["O", "18f", -0.0093, 0.1589, 0.6659], ["O", "18f", 0.0058, 0.8302, 0.5609], ["O", "18f", 0.0179, 0.851, 0.8967], ["H", "6c", 0, 0, 0.1751], ["H", "18f", 0.0165, 0.8607, 0.4601], ["H", "18f", 0.0983, 0.2026, 0.3472], ["Cl", "3b", 0, 0, 0.5], ["Cl", "9e", 0.632, 0, 0.5], ["Cl", "18f", 0.0016, 0.6706, 0.6266], ["Cl", "18f", 0.0058, 0.3426, 0.6011]], "relaxed_in": "r²SCAN", "starting_structure": "a calculated one from the Materials Project"}, "ground_state": {"method": "r²SCAN", "program": "our DFT code", "energy_above_hull_meV_per_atom": 0, "magnetic_order": "none"}, "run_times": {"this_property": ["Our DFT code, r²SCAN single point with density of states (71 atoms, 3×3×3 k-mesh, 7×7×7 k-mesh for the density of states): 8.0 min on 16 vCPUs (AMD EPYC)."]}}